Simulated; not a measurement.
{"formula": "MnRhVSe4", "space_group": "P1", "property": "electric field gradients and quadrupole couplings", "method": {"name": "r²SCAN", "program": "dft", "known_error": "In our tests on 74 crystals, none a known magnet or with a U, 83 quadrupole couplings lay typically 10% from the measured ones, but small ones can be far off, and in four salts with nearly degenerate d orbitals Fe's Mössbauer splittings were mostly 1.6 to 3 times too large."}, "notes": ["The gradients are for atoms at rest. Vzz is the tensor's principal value of largest size. A coupling is the size of eQVzz/h, for the isotope's tabulated quadrupole moment Q (Stone, IAEA, INDC(NDS)-0833, 2021). A site's number counts its element's sites in the structure's order.", "The remaining notes are on the crystal's structure and ground state.", "r²SCAN can choose the wrong magnetic order, or give one to a crystal that really has none."], "caution": "Some of these results are doubtful; see the notes after them.", "structure": {"cell": {"a": 3.708, "b": 6.268, "c": 6.915, "alpha": 114.5, "beta": 104.82, "gamma": 92.74}, "sites": [["Mn", "1a", 0, 0, 0], ["Rh", "1a", 0.7085, 0.7319, 0.4823], ["V", "1a", 0.2866, 0.3027, 0.5057], ["Se", "1a", 0.0777, 0.4794, 0.2455], ["Se", "1a", 0.3399, 0.024, 0.7094], ["Se", "1a", 0.6387, 0.9865, 0.2741], ["Se", "1a", 0.8996, 0.5512, 0.7515]], "relaxed_in": "r²SCAN", "starting_structure": "a calculated one from the Open Quantum Materials Database"}, "values": {"sites": {"Mn": {"Vzz_1e21_V_per_m2": -2.29, "asymmetry": 0.55, "isotope": "55Mn", "quadrupole_coupling_size_MHz": 18.3, "highest_NQR_line_MHz": 5.22}, "Rh": {"Vzz_1e21_V_per_m2": -1.94, "asymmetry": 1.0}, "V": {"Vzz_1e21_V_per_m2": -5.14, "asymmetry": 0.52, "Vzz_axis": "towards a neighbouring Se", "isotope": "51V", "quadrupole_coupling_size_MHz": 6.47, "highest_NQR_line_MHz": 1.35}, "Se1": {"Vzz_1e21_V_per_m2": -19.8, "asymmetry": 0.14}, "Se2": {"Vzz_1e21_V_per_m2": -11.3, "asymmetry": 0.54}, "Se3": {"Vzz_1e21_V_per_m2": 14.3, "asymmetry": 0.62}, "Se4": {"Vzz_1e21_V_per_m2": 22.6, "asymmetry": 0.25}}}, "ground_state": {"method": "r²SCAN", "program": "dft", "energy_above_hull_meV_per_atom": 42, "magnetic_order": "antiferromagnetic"}, "notes_on_the_results": {"notes": ["By Löwdin's projections, V's d orbitals hold 3.74 electrons, and dxy + dx²−y² − (dxz + dyz)/2 − dz² is −0.38, with z along the axis of Vzz. These counts move charge from anions to cations, so they compare only between sites with like neighbours, and to about 0.03 electron. A positive imbalance makes Vzz more positive, but uneven p orbitals, which aren't counted, often outweigh it.", "The gradients are those of the magnetic state, whose order, uneven filling of the orbitals or slight distortion can give a site a gradient or an asymmetry that the structure's symmetry forbids. Where it makes a site's atoms differ, the largest is given. Vzz runs from −1.94 to −1.85 at Rh. An NQR line leaves out the hyperfine field of that order, which would split it.", "Where the asymmetry is near 1, Vzz's sign and axis say little.", "The remaining notes are on the crystal's structure and ground state.", "The crystal's relaxation began in space group Cm with 7 atoms in the primitive cell, and didn't keep that symmetry.", "Against the structure on which the magnetic orders were first compared, the lowest one's relaxation strains the crystal by up to 2.8% and shifts atoms by up to 0.16 Å.", "Calculated moments can open a gap as narrow as this crystal's in one that is really a metal, as r²SCAN's do in TaSe₂, though a real gap may also be wider."]}, "run_times": {"this_property": ["r²SCAN single point with electric field gradients (28 atoms, 192 k-points, spin-polarised): 18 min on 16 vCPUs (AMD EPYC).", "r²SCAN single point (28 atoms, 192 k-points, spin-polarised): 23 min on 16 vCPUs (AMD EPYC).", "Together these used 11 vCPU-hours."]}}